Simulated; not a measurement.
{"material": "amorphous Ta₅₈Ge₃₀Zr₁₂ oxide", "family": "optical oxide films and glasses", "design": {"base": "Ta", "second": "Ge", "second_percent": 30, "third": "Zr", "third_percent": 12, "fourth": null, "fourth_percent": 0}, "nominal_atomic_percent": {"Ge": 9.12, "O": 69.6, "Ta": 17.63, "Zr": 3.65}, "method": "One cell of this glass, which learned potentials quenched from the melt and DFT then relaxed. One cell's values scatter about the glass's. Springs kept the hot anions from pairing. So fast a quench leaves more disorder than a real glass has, and the composition may really crystallise or unmix. VASP then calculated the cells in r²SCAN+rVV10 at one k-point, without spin. A cell counts as relaxed if no force is over 0.15 eV/Å. A learned potential proposes how the ions follow a strain or a field, and directions in which it slides are pinned. That can leave one cell's modulus a fifth too high. The moduli are Voigt's averages, an upper bound. Neighbours are counted within 1.32 times the cation's usual distance to its three nearest anions, and their means are over the cations. The mean bond length averages each kind of bond's median. The formation energy is from the elements' crystals and molecules, whose runs had their own cutoff and k-meshes, with no correction. The electrons' responses are plain r²SCAN's. The spectrum is of independent electrons on a finer mesh, with the empty bands raised by HSE06's shift. Tauc's line is fitted where α is 30,000 to 200,000 per cm, and no gap is given where it ends well below the cells' lowest transitions. The index is at 633 nm, from ε∞ in a finite field, with that spectrum's dispersion.", "check_against_measurements": {"summary": "Against measurements on dense films and bulk glasses of oxides and oxynitrides, this method's mean error, and its root-mean-square error in a change, were: density 1% low and 5% (45 cases); Young's modulus 18% low and 21% (29 cases); index 1% high and 3% (34 cases); dielectric constant κ 3% low and 37% (76 cases); Tauc gap 13% low and 23% (31 cases, and 1 with no value). Over amorphous materials of all sorts, they were 1% high and 2% for 50 bond lengths, and 1% high and 13% for 53 coordination numbers. No formation energy or thermal conductivity was compared.", "properties": {"density": {"bar": "met", "least_change_taken_as_resolved": "12%"}, "Young's modulus": {"bar": "missed, with an error in a change of 21% (23% among films), against a bar of 11% and 64% for predicting no change", "least_change_taken_as_resolved": "26%"}, "refractive index": {"bar": "missed, with an error in a change of 4.1% among films, against a bar of 3.5% and 19% for predicting no change", "least_change_taken_as_resolved": "7%"}, "dielectric constant κ": {"bar": "missed, with an error in a change of 37% (45% among films), against a bar of 15% and 90% for predicting no change", "least_change_taken_as_resolved": "57%"}, "Tauc gap": {"bar": "missed, with an error in a change of 23%, against a bar of 9% and 39% for predicting no change", "least_change_taken_as_resolved": "26%"}, "mean bond length": {"bar": "missed, with an error in a change of 2.7% among films, against a bar of 2% and 22% for predicting no change", "least_change_taken_as_resolved": "4%"}, "mean coordination number": {"bar": "missed, with an error in a change of 13% (15% among films), against a bar of 10% and 69% for predicting no change", "least_change_taken_as_resolved": "17%"}}}, "atoms_in_the_cell": {"Ge": 9, "O": 71, "Ta": 18, "Zr": 4}, "density_g_per_cm3": 6.254, "youngs_modulus_gpa": 81.422, "mean_coordination": 5.161, "mean_bond_length_angstrom": 1.919, "formation_energy_ev_per_atom": -2.743, "bulk_modulus_gpa": 59.548, "shear_modulus_gpa": 32.003, "failures": [], "structure_from_the_learned_potential": {"cubic_cell_side_angstrom": 11.351, "positions_angstrom": {"Ge": [[2.325, 10.564, 1.289], [5.131, 0.191, 6.587], [1.189, 2.112, 9.312], [5.636, 1.017, 9.432], [7.139, 1.485, 4.823], [9.973, 0.519, 4.072], [9.973, 4.707, 5.411], [3.892, 3.747, 9.971], [9.973, 3.046, 10.617]], "O": [[2.742, 3.148, 6.432], [6.191, 0.583, 11.212], [2.283, 9.8, 11.05], [2.353, 3.39, 9.338], [10.798, 10.299, 3.918], [7.389, 1.335, 9.155], [8.863, 7.473, 0.199], [3.141, 2.372, 1.186], [0.243, 4.153, 5.643], [8.261, 0.19, 4.194], [5.65, 0.446, 4.958], [3.982, 11.112, 1.604], [2.365, 5.942, 7.761], [6.031, 2.993, 4.946], [4.584, 4.394, 8.505], [9.622, 4.698, 11.095], [7.15, 4.112, 8.494], [4.011, 4.802, 11.31], [6.123, 6.635, 1.265], [9.061, 9.051, 7.331], [7.999, 10.228, 0.96], [11.115, 3.879, 1.786], [1.69, 0.493, 9.667], [0.535, 2.231, 7.735], [5.322, 8.467, 8.473], [10.403, 1.552, 2.713], [5.808, 6.274, 9.954], [4.646, 4.694, 2.917], [2.398, 9.092, 8.568], [7.771, 1.48, 6.491], [1.869, 4.706, 2.679], [1.521, 6.919, 3.644], [4.55, 10.929, 9.554], [6.705, 8.416, 5.88], [8.913, 3.877, 6.485], [1.399, 8.992, 5.446], [0.325, 10.323, 7.952], [3.212, 7.304, 10.115], [6.92, 5.668, 4.257], [6.484, 10.691, 7.328], [3.353, 6.934, 1.584], [0.171, 8.275, 10.122], [9.655, 2.648, 8.95], [1.569, 2.217, 3.992], [1.205, 0.502, 1.432], [0.053, 6.459, 1.076], [4.778, 2.298, 10.445], [9.668, 6.356, 9.026], [9.912, 4.843, 3.652], [1.728, 9.341, 2.413], [7.535, 4.23, 1.886], [8.976, 2.041, 0.301], [7.635, 9.743, 9.574], [0.29, 2.576, 10.779], [0.698, 5.78, 9.98], [10.344, 10.916, 10.407], [3.816, 10.381, 6.676], [5.225, 5.797, 6.669], [7.588, 7.007, 7.848], [1.705, 0.457, 6.088], [4.574, 7.396, 3.95], [10.598, 7.494, 3.312], [8.105, 2.743, 3.826], [5.185, 8.625, 11.261], [7.214, 8.39, 2.941], [10.635, 1.452, 5.41], [9.682, 6.383, 5.856], [5.756, 2.204, 2.328], [0.272, 7.526, 7.591], [3.139, 5.492, 5.121], [5.006, 1.492, 7.79]], "Ta": [[7.146, 9.068, 7.832], [3.3, 5.98, 3.269], [10.29, 6.488, 10.839], [3.47, 4.812, 6.794], [6.378, 7.477, 4.332], [9.779, 7.334, 7.45], [1.919, 10.159, 6.804], [4.107, 9.146, 9.712], [6.371, 3.999, 3.369], [4.747, 1.423, 1.053], [0.587, 10.225, 9.805], [8.177, 2.706, 7.802], [4.617, 6.606, 0.224], [6.236, 5.738, 8.266], [0.538, 8.773, 3.728], [1.553, 7.089, 9.062], [0.978, 2.312, 5.833], [0.178, 5.712, 2.741]], "Zr": [[7.228, 8.388, 0.945], [9.205, 3.181, 2.182], [1.246, 2.413, 2.086], [8.275, 11.328, 10.783]]}}, "structure_relaxed_by_dft": {"cubic_cell_side_angstrom": 11.284, "positions_angstrom": {"Ge": [[2.316, 10.474, 1.289], [5.059, 0.215, 6.581], [1.195, 2.095, 9.227], [5.617, 1.013, 9.41], [7.045, 1.507, 4.802], [9.867, 0.525, 4.034], [9.926, 4.678, 5.355], [3.882, 3.723, 9.962], [9.951, 3.081, 10.556]], "O": [[2.783, 3.034, 6.333], [6.177, 0.562, 11.203], [2.293, 9.705, 10.973], [2.389, 3.35, 9.227], [10.684, 10.233, 3.902], [7.365, 1.34, 9.137], [8.821, 7.478, 0.196], [3.124, 2.323, 1.125], [0.283, 4.152, 5.547], [8.15, 0.205, 4.156], [5.551, 0.471, 4.941], [3.967, 10.997, 1.635], [2.419, 5.842, 7.704], [5.951, 3.042, 4.975], [4.609, 4.371, 8.504], [9.552, 4.715, 11.021], [7.186, 4.119, 8.479], [3.961, 4.781, 0.017], [6.11, 6.635, 1.314], [9.025, 9.04, 7.298], [8.015, 10.223, 1.011], [11.023, 3.861, 1.717], [1.713, 0.48, 9.591], [0.546, 2.228, 7.646], [5.295, 8.373, 8.422], [10.296, 1.522, 2.646], [5.81, 6.238, 9.958], [4.596, 4.694, 2.881], [2.36, 8.998, 8.518], [7.692, 1.467, 6.47], [1.855, 4.676, 2.629], [1.463, 6.853, 3.651], [4.53, 10.867, 9.533], [6.662, 8.406, 5.871], [8.895, 3.845, 6.447], [1.355, 8.884, 5.4], [0.298, 10.256, 7.902], [3.214, 7.231, 10.06], [6.904, 5.688, 4.213], [6.415, 10.654, 7.336], [3.306, 6.954, 1.595], [0.145, 8.189, 10.059], [9.66, 2.587, 8.905], [1.558, 2.182, 3.895], [1.173, 0.467, 1.37], [0.104, 6.432, 1.029], [4.804, 2.301, 10.437], [9.633, 6.291, 8.941], [9.821, 4.784, 3.596], [1.679, 9.249, 2.38], [7.422, 4.171, 1.829], [8.939, 2.047, 0.282], [7.585, 9.672, 9.585], [0.336, 2.576, 10.724], [0.7, 5.687, 9.884], [10.318, 10.852, 10.373], [3.767, 10.317, 6.692], [5.248, 5.73, 6.616], [7.579, 6.993, 7.816], [1.647, 0.414, 5.976], [4.504, 7.392, 3.963], [10.469, 7.415, 3.246], [8.025, 2.768, 3.827], [5.148, 8.584, 11.206], [7.136, 8.442, 2.938], [10.542, 1.485, 5.351], [9.618, 6.365, 5.771], [5.706, 2.16, 2.411], [0.288, 7.448, 7.527], [3.118, 5.414, 5.103], [4.95, 1.518, 7.789]], "Ta": [[7.118, 9.033, 7.819], [3.246, 5.981, 3.268], [10.256, 6.518, 10.749], [3.531, 4.693, 6.738], [6.322, 7.488, 4.311], [9.712, 7.299, 7.379], [1.865, 10.07, 6.742], [4.067, 9.081, 9.651], [6.314, 4.022, 3.372], [4.752, 1.379, 1.093], [0.611, 10.142, 9.755], [8.167, 2.683, 7.77], [4.596, 6.579, 0.269], [6.219, 5.714, 8.254], [0.471, 8.698, 3.689], [1.577, 6.979, 8.962], [0.993, 2.294, 5.737], [0.148, 5.654, 2.69]], "Zr": [[7.181, 8.408, 0.929], [9.114, 3.162, 2.157], [1.233, 2.399, 1.986], [8.282, 0.013, 10.751]]}}, "run_times": ["melt and quench on the learned potential PET-MAD-S 1.6 (with VASP's single points, to correct its pressure), 6 runs (99 to 102 atoms): 4,081 to 6,289 s each on 4 vCPUs (AMD EPYC, Intel Xeon).", "r²SCAN+rVV10 relaxation in VASP, 6 runs (99 to 102 atoms): 993 to 4,193 s each on 16 vCPUs (AMD EPYC, Intel Xeon).", "r²SCAN response to a field in VASP, 4 runs (99 to 102 atoms): 1,382 to 4,210 s each on 16 vCPUs (AMD EPYC, Intel Xeon).", "r²SCAN+rVV10 force constants in VASP, 4 runs (99 to 102 atoms): 1,152 to 1,850 s each on 16 vCPUs (AMD EPYC, Intel Xeon).", "r²SCAN+rVV10 elastic constants in VASP, 6 runs (99 to 102 atoms): 1,575 to 2,737 s each on 16 vCPUs (AMD EPYC, Intel Xeon).", "HSE06 levels in VASP, 4 runs (99 to 102 atoms): 252 to 386 s each on 16 vCPUs (AMD EPYC).", "r²SCAN optical spectrum in VASP, 4 runs (99 to 102 atoms): 554 to 707 s each on 16 vCPUs (AMD EPYC, Intel Xeon)."]}